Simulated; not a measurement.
{"case": "Al in place of Si at the interface of NiSi₂(111) on Si(111), type A", "method": "The results below are calculated by density functional theory, and not measured. Each follows the name of its functional. The learned potential PET-MAD relaxed 191 starting structures. From its lowest and displacements of the best, r²SCAN in our DFT code (PAW, 500 eV, Gaussian smearing of 0.1 eV) relaxed 12 to 0.02 eV/Å on a shifted 3×3 k-mesh, and gave the listed sites' values on 6×6. The slab has a dipole correction. Its two ends are held, at the distance that PET-MAD's relaxation or else the clean cell gave, unless r²SCAN's stress across it was over 0.3 GPa and so reset that. HSE06, also in our DFT code, ran on the whole cell at r²SCAN's structures. Its value is its difference from r²SCAN on 4×4, added to r²SCAN's. Taking that on 3×3 instead moves the energies and shifts that are given by up to 0.04 eV. For 3 of HSE06's sites our DFT code warned that a state with a gap or unpaired electrons might lie lower, which wasn't pursued. Band edges are the bulk crystal's in the same functional, placed in the cell by the potential at its atoms. For the lower density, only each region's lowest site, and any undistorted rival of a distorted one, were relaxed again by r²SCAN in a wider cell, with spin where they had it and values on 3×3. The meshes leave a change of under about 0.03 eV between the densities unresolved. A site has spin only where a moment is given. Nothing has spin–orbit coupling.", "check_against_measurements": "This method failed its check against measurements: r²SCAN missed 14 segregation and partition energies at silicides and germanides by 0.46 eV (root mean square), against 0.28 eV for guessing zero, though nearly all of those rest on one study each and about half weren't at equilibrium. Its shifts at the lowest site missed 22 measured changes in the effective barrier, mostly at unknown densities of dopant, by 0.26 eV, against 0.29 eV for guessing no change, and had the right sign for only 11 of the 15 that were 0.1 eV or more. No measurement tested the segregation energy from the semiconductor's interior, which site is lowest, the barriers themselves, or any value in HSE06 or at the lower density.", "numerical_checks": "In 24 cases at contacts, r²SCAN single points in VASP came within 0.08 eV of our DFT code's for one segregation energy each and any shift, and a finer k-mesh moved those by up to 0.04 eV. A longer search found no lower site for that energy but for a form of Se in Si that only a dense sheet can take. A slab thinner by a fifth moved four dopants' energies at one contact by up to 0.07 eV from the semiconductor's interior and 0.13 eV from the metal's.", "limits": "This is one ordered interface at 0 K, with one dopant atom in each cell. It has no steps, dislocations, vacancies, clusters or second phases, which can dominate a real sample, and nothing tests whether so much of the dopant would dissolve.", "interface": "Calculated figures here are r²SCAN's, unless another method is named. NiSi₂ (fluorite type, space group Fm-3m, with a = 5.39 Å before straining) is laid with its (111) face on Si(111), and its [1 0 −1] direction along the semiconductor's [1 0 −1]. The semiconductor has r²SCAN's own lattice, and the contact is strained to fit it, by +1.1% both along that direction and across it. That leaves it under a mean tension of 2.3 GPa, which a relaxed film lacks. That stress lowers a dopant's energy inside the contact by about 0.07 eV for each 5 Å³ that it adds, and does the opposite for one that shrinks the crystal. The Si ends in a plane of 4 Si. The next plane has 4 Si, and the one over it 4 Ni. The bonds from the semiconductor to the contact, up to 1.2 times the sum of the covalent radii, are 4 Si–Si of 2.34 Å. In type A the two crystals have the same orientation. Each Ni atom at the interface has seven Si neighbours. The slab has 29 Å of the semiconductor under 14 Å of the contact. The contact's far face is held on the strained crystal's sites, and is bare. Hydrogen closes every bond of the semiconductor's far face. The learned potential PET-MAD searched over where each crystal ends and how the two lie, with single atoms of Ni and Si added or removed, and r²SCAN relaxed 3 of its lowest structures. The lowest of those was taken. Short anneals with that potential then found no lower arrangement of the same atoms. The search may have missed a lower structure, and kept only abrupt ones, so any mixing or further reaction of the two crystals is left out. The structure wasn't compared with a measured one.", "definitions": "The segregation energy is that of the cell with Al on the lowest site found at the interface, less that with it on the lowest found in one side's interior, both in place of Si. It is negative where the dopant prefers the interface, which reaches from about 4.5 Å under the boundary to 3.4 Å over it. The boundary is the height at which Si, below, meets NiSi₂. The energies in sites count from that lowest site at the interface. Every cell is neutral and has one dopant, so in an interior too the dopants form a sheet. Its carriers can pass to the other side, 1 to 2 nm away, so that reference isn't a bulk crystal's at a set Fermi level. The shift is the doped cell's barrier for electrons less the clean cell's, from the electrostatic potential at the deep atoms of each side, so that it includes any band bending in the first 1 to 2 nm. The barrier for holes changes by as much the other way. A barrier lies between the Fermi level and a band edge of bulk Si, and is negative where the Fermi level is in that band. Al was also tried in place of Ni or as an interstitial, with DFT only where the potential put that near the lowest. Sites that replace different atoms are compared at the chemical potentials that the crystals Si and NiSi₂ set.", "warnings": ["Some of these results are doubtful; see the notes after them."], "dopant_density_in_1e14_per_cm2": 1.95, "segregation_energy_eV": {"from the interior of Si": {"r2SCAN": -1.54, "HSE06": -1.75}, "from the interior of NiSi₂": {"r2SCAN": 0.43, "HSE06": 0.48}}, "electron_barrier_shift_eV": {"r2SCAN": 0.08, "HSE06": 0.13}, "lowest_site_at_the_interface": {"relaxed_in": "r2SCAN", "place": "the third atomic layer of NiSi₂", "sort": "in place of Si", "height_over_the_boundary_A": 2.6, "neighbours": "4 Ni at 2.35 to 2.48 Å and 3 Si at 2.62 Å", "replaces_atom": 90}, "partition_energy_eV": {"inside NiSi₂ less inside Si": {"r2SCAN": -1.97, "HSE06": -2.23}}, "barriers_eV": {"r2SCAN": {"clean": {"for electrons": 0.53, "for holes": 0.25}, "doped": {"for electrons": 0.61, "for holes": 0.17}}, "HSE06": {"clean": {"for electrons": 0.71, "for holes": 0.44}, "doped": {"for electrons": 0.84, "for holes": 0.31}}}, "at_a_lower_density_in_r2SCAN": {"dopant_density_in_1e14_per_cm2": 0.49, "segregation_energy_eV": {"from the interior of Si": -1.55, "from the interior of NiSi₂": 0.4}, "electron_barrier_shift_eV": 0.02, "neighbours_at_the_interface": "4 Ni at 2.37 to 2.49 Å and 3 Si at 2.62 Å"}, "sites": [{"relaxed_in": "r2SCAN", "place": "the interior of Si", "sort": "in place of Si", "height_over_the_boundary_A": -14.6, "neighbours": "4 Si at 2.41 to 2.43 Å", "replaces_atom": 36, "counts_as_the_interface": false, "energy_eV": {"r2SCAN": 1.54, "HSE06": 1.75}, "raises_the_upper_ends_levels_against_the_lowers_by_eV": {"r2SCAN": -0.33}}, {"relaxed_in": "r2SCAN", "place": "the sixth atomic layer of Si", "sort": "in place of Si", "height_over_the_boundary_A": -8.3, "neighbours": "4 Si at 2.41 to 2.43 Å", "replaces_atom": 40, "counts_as_the_interface": false, "energy_eV": {"r2SCAN": 1.52}, "raises_the_upper_ends_levels_against_the_lowers_by_eV": {"r2SCAN": -0.27}}, {"relaxed_in": "r2SCAN", "place": "the third atomic layer of Si", "sort": "in place of Si", "height_over_the_boundary_A": -4.3, "neighbours": "4 Si at 2.39 to 2.43 Å", "replaces_atom": 70, "counts_as_the_interface": true, "energy_eV": {"r2SCAN": 1.46, "HSE06": 1.63}, "electron_barrier_shift_eV": {"r2SCAN": 0.21, "HSE06": 0.38}}, {"relaxed_in": "r2SCAN", "place": "the first atomic layer of Si", "sort": "in place of Si", "height_over_the_boundary_A": -1.2, "neighbours": "4 Si at 2.38 to 2.44 Å", "replaces_atom": 72, "counts_as_the_interface": true, "energy_eV": {"r2SCAN": 1.36}, "electron_barrier_shift_eV": {"r2SCAN": 0.18}}, {"relaxed_in": "r2SCAN", "place": "the first atomic layer of NiSi₂", "sort": "in place of Si", "height_over_the_boundary_A": 1.1, "neighbours": "4 Si at 2.41 to 2.64 Å and 3 Ni at 2.45 Å", "replaces_atom": 73, "counts_as_the_interface": true, "energy_eV": {"r2SCAN": 0.52}, "electron_barrier_shift_eV": {"r2SCAN": 0.14}}, {"relaxed_in": "r2SCAN", "place": "the third atomic layer of NiSi₂", "sort": "in place of Si", "height_over_the_boundary_A": 2.6, "neighbours": "4 Ni at 2.35 to 2.48 Å and 3 Si at 2.62 Å", "replaces_atom": 90, "counts_as_the_interface": true, "energy_eV": {"r2SCAN": 0.0, "HSE06": 0.0}, "electron_barrier_shift_eV": {"r2SCAN": 0.08, "HSE06": 0.13}}, {"relaxed_in": "r2SCAN", "place": "the interior of NiSi₂", "sort": "in place of Si", "height_over_the_boundary_A": 7.3, "neighbours": "4 Ni at 2.38 to 2.40 Å and 4 Si at 2.69 to 2.70 Å", "replaces_atom": 92, "counts_as_the_interface": false, "energy_eV": {"r2SCAN": -0.41}}, {"relaxed_in": "r2SCAN", "place": "the interior of NiSi₂", "sort": "in place of Si", "height_over_the_boundary_A": 8.8, "neighbours": "4 Ni at 2.38 to 2.40 Å and 4 Si at 2.67 to 2.70 Å", "replaces_atom": 115, "counts_as_the_interface": false, "energy_eV": {"r2SCAN": -0.43, "HSE06": -0.48}}], "change_in_an_electrons_potential_energy": {"about": "In r²SCAN, with the dopant on that lowest site: the median over the other atoms in slices of 4 Å, against the deep atoms of Si.", "height_over_the_boundary_A": [-30, -27, -22, -17, -14, -10, -6, -2, 2, 6, 10, 14], "eV": [0.0, 0.0, 0.0, 0.0, 0.0, 0.0, 0.0, 0.01, 0.13, -0.04, -0.09, -0.08]}, "structures": {"about": "Cartesian positions in Å, both relaxed in r²SCAN. The doped one has the lowest site at the interface, and began from PET-MAD's relaxed structure. Atoms count from 1.", "cell": [[7.6993, 0.0, 0.0], [-3.8496, 6.6678, 0.0], [0.0, 0.0, 59.6805]], "boundary_z": 38.21, "held_atoms": [1, 2, 8, 9, 15, 16, 22, 23, 29, 30, 31, 32, 117, 119, 120, 125, 127, 128, 133, 135, 136, 141, 143, 144], "clean": ["Si -1.917 3.330 7.995", "Si 0.008 4.442 8.755", "Si 0.009 4.441 11.109", "Si 1.934 5.553 11.896", "Si 1.935 5.552 14.252", "Si -3.840 6.664 15.038", "Si -3.839 6.663 17.395", "Si -3.842 6.665 7.995", "Si 1.932 1.108 8.755", "Si 1.934 1.107 11.109", "Si 3.859 2.219 11.896", "Si 3.860 2.219 14.252", "Si -1.915 3.330 15.038", "Si -1.914 3.330 17.395", "Si 1.932 3.331 7.995", "Si 3.857 4.442 8.754", "Si 3.859 4.441 11.109", "Si -1.916 5.553 11.896", "Si -1.915 5.552 14.252", "Si 0.010 6.664 15.038", "Si 0.011 6.664 17.395", "Si 0.008 6.664 7.995", "Si 5.782 1.108 8.755", "Si 5.784 1.107 11.109", "Si 0.009 2.219 11.896", "Si 0.010 2.218 14.252", "Si 1.935 3.330 15.038", "Si 1.936 3.330 17.395", "H -1.917 3.330 6.500", "H -3.842 6.665 6.500", "H 1.932 3.330 6.500", "H 0.008 6.664 6.500", "Si 1.935 1.107 18.181", "Si 1.936 1.107 20.538", "Si 3.861 2.218 21.324", "Si 3.862 2.218 23.681", "Si -1.913 3.329 24.467", "Si -1.912 3.329 26.825", "Si 0.013 4.441 27.611", "Si 0.014 4.440 29.968", "Si 1.938 5.552 30.753", "Si 0.011 4.441 18.181", "Si 0.012 4.441 20.538", "Si 1.936 5.552 21.324", "Si 1.937 5.552 23.681", "Si -3.837 6.663 24.467", "Si -3.837 6.663 26.825", "Si 1.937 1.107 27.610", "Si 1.939 1.106 29.968", "Si 3.863 2.218 30.753", "Si 5.785 1.107 18.181", "Si 5.786 1.107 20.538", "Si 0.011 2.218 21.324", "Si 0.012 2.218 23.681", "Si 1.937 3.329 24.467", "Si 1.938 3.329 26.825", "Si 3.862 4.441 27.610", "Si 3.863 4.440 29.968", "Si -1.912 5.552 30.753", "Si 3.860 4.441 18.181", "Si 3.861 4.441 20.538", "Si -1.914 5.552 21.324", "Si -1.912 5.552 23.681", "Si 0.012 6.663 24.467", "Si 0.013 6.663 26.825", "Si 5.787 1.107 27.610", "Si 5.788 1.106 29.968", "Si 0.013 2.218 30.753", "Si 1.939 5.551 33.111", "Si -3.836 6.663 33.896", "Si -3.832 6.661 36.256", "Si 1.942 1.105 37.035", "Si 1.973 1.087 39.379", "Si 3.864 2.217 33.111", "Si -1.912 3.329 33.896", "Si -1.907 3.327 36.256", "Si 0.017 4.439 37.035", "Si 0.048 4.421 39.379", "Si -1.911 5.551 33.111", "Si 0.013 6.663 33.896", "Si 0.018 6.661 36.256", "Si 5.791 1.105 37.035", "Si 5.822 1.087 39.379", "Si 0.014 2.218 33.111", "Si 1.938 3.329 33.896", "Si 1.943 3.327 36.256", "Si 3.866 4.439 37.035", "Ni -1.877 5.532 40.201", "Si -1.860 5.523 42.435", "Si 1.974 3.309 40.756", "Ni -3.786 6.634 43.185", "Si -3.802 6.644 45.497", "Si 0.060 4.414 43.909", "Ni 0.047 2.198 40.202", "Si 0.064 2.189 42.435", "Si 0.049 6.643 40.756", "Ni -1.861 3.300 43.185", "Si -1.877 3.310 45.497", "Si 1.985 1.080 43.909", "Ni 1.972 5.532 40.202", "Si 1.989 5.523 42.435", "Si -1.876 3.309 40.756", "Ni 0.064 6.634 43.185", "Si 0.048 6.644 45.497", "Si 3.910 4.414 43.909", "Ni 3.897 2.198 40.201", "Si 3.914 2.189 42.435", "Si -3.801 6.642 40.756", "Ni 1.989 3.301 43.185", "Si 1.973 3.310 45.497", "Si 5.835 1.080 43.909", "Si 3.898 4.421 39.379", "Ni 5.818 1.090 46.246", "Si 5.796 1.103 48.575", "Si -1.885 5.537 47.013", "Ni 3.867 2.217 49.332", "Si 3.862 2.220 51.662", "Si -3.835 6.663 50.129", "Ni 1.937 3.331 52.422", "Si 5.787 1.108 53.181", "Ni 3.893 4.424 46.246", "Si 3.871 4.437 48.575", "Si 0.040 2.203 47.013", "Ni 1.942 5.551 49.332", "Si 1.937 5.554 51.662", "Si -1.910 3.330 50.129", "Ni 0.012 6.665 52.422", "Si 3.862 4.442 53.181", "Ni 1.968 1.090 46.246", "Si 1.947 1.103 48.575", "Si 1.964 5.537 47.013", "Ni 0.017 2.217 49.332", "Si 0.013 2.220 51.662", "Si 0.015 6.663 50.129", "Ni -1.912 3.331 52.422", "Si 1.937 1.108 53.181", "Ni 0.044 4.424 46.246", "Si 0.022 4.437 48.575", "Si 3.889 2.203 47.013", "Ni -1.908 5.551 49.332", "Si -1.912 5.554 51.662", "Si 1.940 3.330 50.129", "Ni -3.837 6.665 52.422", "Si 0.012 4.442 53.181"], "doped": ["Si -1.917 3.330 7.971", "Si 0.008 4.442 8.731", "Si 0.012 4.439 11.086", "Si 1.937 5.550 11.872", "Si 1.940 5.548 14.229", "Si -3.834 6.660 15.015", "Si -3.831 6.658 17.372", "Si -3.842 6.665 7.971", "Si 1.932 1.108 8.731", "Si 1.937 1.105 11.086", "Si 3.862 2.216 11.872", "Si 3.865 2.215 14.229", "Si -1.909 3.326 15.015", "Si -1.907 3.324 17.372", "Si 1.932 3.331 7.972", "Si 3.857 4.442 8.731", "Si 3.862 4.439 11.086", "Si -1.912 5.550 11.872", "Si -1.910 5.548 14.229", "Si 0.015 6.660 15.015", "Si 0.018 6.658 17.372", "Si 0.008 6.664 7.972", "Si 5.782 1.108 8.731", "Si 5.787 1.105 11.086", "Si 0.012 2.216 11.873", "Si 0.015 2.215 14.229", "Si 1.940 3.326 15.015", "Si 1.943 3.324 17.373", "H -1.917 3.330 6.476", "H -3.842 6.665 6.476", "H 1.932 3.330 6.477", "H 0.008 6.664 6.477", "Si 1.943 1.101 18.159", "Si 1.947 1.099 20.516", "Si 3.872 2.211 21.302", "Si 3.875 2.208 23.659", "Si -1.899 3.320 24.446", "Si -1.895 3.317 26.803", "Si 0.030 4.429 27.588", "Si 0.035 4.426 29.946", "Si 1.959 5.537 30.733", "Si 0.018 4.435 18.159", "Si 0.022 4.433 20.516", "Si 1.947 5.544 21.302", "Si 1.950 5.543 23.659", "Si -3.824 6.654 24.446", "Si -3.821 6.652 26.803", "Si 1.954 1.095 27.588", "Si 1.959 1.093 29.946", "Si 3.883 2.205 30.733", "Si 5.793 1.101 18.158", "Si 5.796 1.099 20.516", "Si 0.022 2.211 21.302", "Si 0.025 2.208 23.659", "Si 1.951 3.320 24.445", "Si 1.954 3.318 26.802", "Si 3.879 4.429 27.588", "Si 3.883 4.426 29.946", "Si -1.891 5.538 30.729", "Si 3.868 4.435 18.159", "Si 3.872 4.433 20.516", "Si -1.903 5.545 21.303", "Si -1.899 5.542 23.660", "Si 0.026 6.654 24.446", "Si 0.030 6.652 26.803", "Si 5.804 1.095 27.591", "Si 5.808 1.093 29.949", "Si 0.035 2.204 30.733", "Si 1.963 5.535 33.091", "Si -3.810 6.646 33.873", "Si -3.798 6.640 36.232", "Si 1.973 1.081 37.022", "Si 1.985 1.092 39.370", "Si 3.886 2.203 33.091", "Si -1.887 3.315 33.873", "Si -1.877 3.311 36.232", "Si 0.043 4.422 37.021", "Si 0.071 4.406 39.369", "Si -1.886 5.536 33.085", "Si 0.037 6.647 33.873", "Si 0.045 6.641 36.232", "Si 5.823 1.085 37.000", "Si 5.833 1.080 39.343", "Si 0.039 2.203 33.092", "Si 1.963 3.314 33.883", "Si 1.972 3.308 36.246", "Si 3.902 4.421 37.022", "Ni -1.867 5.525 40.171", "Si -1.861 5.524 42.411", "Al 1.985 3.302 40.772", "Ni -3.784 6.634 43.164", "Si -3.800 6.644 45.476", "Si 0.056 4.417 43.905", "Ni 0.017 2.167 40.164", "Si 0.075 2.196 42.409", "Si 0.058 6.635 40.721", "Ni -1.861 3.304 43.165", "Si -1.879 3.315 45.477", "Si 1.986 1.075 43.905", "Ni 1.983 5.573 40.165", "Si 1.988 5.511 42.409", "Si -1.865 3.304 40.721", "Ni 0.062 6.634 43.164", "Si 0.043 6.644 45.477", "Si 3.915 4.417 43.906", "Ni 3.949 2.168 40.164", "Si 3.903 2.196 42.407", "Si -3.789 6.635 40.722", "Ni 1.987 3.302 43.253", "Si 1.971 3.312 45.522", "Si 5.835 1.081 43.877", "Si 3.899 4.407 39.370", "Ni 5.817 1.091 46.224", "Si 5.796 1.103 48.565", "Si -1.883 5.537 47.024", "Ni 3.866 2.217 49.327", "Si 3.862 2.220 51.662", "Si -3.836 6.664 50.127", "Ni 1.937 3.331 52.422", "Si 5.787 1.108 53.181", "Ni 3.902 4.430 46.251", "Si 3.876 4.440 48.577", "Si 0.040 2.202 47.006", "Ni 1.942 5.553 49.328", "Si 1.937 5.554 51.662", "Si -1.910 3.329 50.128", "Ni 0.012 6.665 52.422", "Si 3.862 4.442 53.181", "Ni 1.968 1.081 46.250", "Si 1.946 1.098 48.576", "Si 1.966 5.539 47.006", "Ni 0.016 2.216 49.328", "Si 0.013 2.220 51.662", "Si 0.016 6.664 50.128", "Ni -1.912 3.331 52.422", "Si 1.937 1.108 53.181", "Ni 0.034 4.430 46.249", "Si 0.019 4.439 48.578", "Si 3.893 2.202 47.006", "Ni -1.908 5.551 49.342", "Si -1.912 5.554 51.662", "Si 1.939 3.330 50.124", "Ni -3.837 6.665 52.422", "Si 0.012 4.442 53.181"]}, "notes_on_the_results": {"warnings": ["On some of the other sites r²SCAN's Fermi level reaches a band edge, which limits their shifts.", "In r²SCAN Al lies lower inside NiSi₂ than on any site that was found at the interface."]}, "run_times": ["r²SCAN relaxation in our DFT code, 13 runs (144 atoms): 122 to 317 s each on 16 vCPUs (AMD EPYC).", "search of the dopant's sites with the learned potential PET-MAD (144 atoms): 539 s on 16 vCPUs (AMD EPYC).", "r²SCAN single point in our DFT code, 22 runs (144 atoms): 79 to 511 s each on 16 vCPUs (AMD EPYC).", "HSE06 single point in our DFT code, 10 runs (144 atoms): 199 to 364 s each on 32 vCPUs (AMD EPYC).", "r²SCAN relaxation in our DFT code, 4 runs (576 atoms): 452 to 1,130 s each on 60 vCPUs (AMD EPYC, Intel Xeon).", "r²SCAN single point in our DFT code, 4 runs (576 atoms): 675 to 889 s each on 60 vCPUs (AMD EPYC, Intel Xeon).", "r²SCAN band edges of a bulk crystal in our DFT code, 2 runs (2 atoms): 5 s each on 16 vCPUs (AMD EPYC).", "HSE06 band edges of a bulk crystal in our DFT code (2 atoms): 7 s on 16 vCPUs (AMD EPYC)."]}